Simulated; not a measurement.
{"formula": "Tm(OH)2Cl", "space_group": "P2_1/m", "property": "band gap under pressure", "method": {"name": "r²SCAN+rVV10, from cells of slightly less and more volume with the shape and atoms relaxed, at 0 K", "program": "our DFT code", "known_error": "In our tests of r²SCAN on nine mostly stiff crystals without moments, the gap's dE/d ln V was on average 1.0 eV from the measured one and its dE/dP 7 meV per GPa, though a soft crystal's error per GPa can be many times that; none of those tests used our PAW files with 4f in the core."}, "notes": ["Its molecules, chains or layers are only weakly bound to one another, so the modulus, and any slope per GPa, is rough.", "With 4f held in the core, the band edges are those of the other electrons, and the real crystal may have a 4f level between them.", "The remaining notes are on the crystal's structure and ground state.", "Tm is calculated as trivalent, with its 4f electrons held in the core, so their moment and levels are left out. Its PAW file is pslibrary's, regenerated with an added f projector that was set by agreement with VASP.", "Tm's empty 4f level may really lie below the conduction band, and narrow the gap.", "The gap in r²SCAN+rVV10 is usually too narrow, unless a real 4f level lies inside it."], "caution": "Some of these results are doubtful; see the notes after them.", "values": {"gap_slope_with_pressure_meV_per_GPa": 0.5, "gap_slope_with_log_volume_eV": -0.03, "least_direct_gap_slope_with_log_volume_eV": -0.03, "hydrostatic_bulk_modulus_GPa": 60.6}, "structure": {"cell": {"a": 6.102, "b": 3.512, "c": 6.523, "beta": 105.54}, "sites": [["Tm", "2e", 0.2183, 0.25, 0.3917], ["O", "2e", 0.0454, 0.25, 0.6603], ["O", "2e", 0.6048, 0.25, 0.408], ["H", "2e", 0.1375, 0.25, 0.8066], ["H", "2e", 0.6255, 0.25, 0.2658], ["Cl", "2e", 0.7281, 0.25, 0.9256]], "relaxed_in": "r²SCAN+rVV10", "starting_structure": "a measured one from the Crystallography Open Database"}, "ground_state": {"method": "r²SCAN+rVV10", "program": "our DFT code", "energy_above_hull_meV_per_atom": 0, "band_gap_eV": 5.27, "magnetic_order_without_4f_moments": "none"}, "notes_on_the_results": {"notes": ["With 2% less and more volume (steps of 0.02 in ln V), and the shape and atoms relaxed, the pressure changes by +1.28 and −1.14 GPa, which is a bulk modulus of 60.6 GPa. Each 1% of volume changes a by 0.43%, b by 0.07% and c by 0.38%, and the angles too.", "The r²SCAN+rVV10 gap changes by +3 meV when squeezed and by +2 meV when stretched, so dE/d ln V is −0.03 eV and dE/dP is 0.5 meV per GPa. The two sides differ, so that slope is rough.", "The gap stays direct, so the least direct gap has nearly the same slope.", "A slope of under 1 eV in the volume is within the method's error, so even its sign is unsure."]}, "run_times": {"this_property": ["Our DFT code, r²SCAN+rVV10 relaxation in a fixed cell, 9 runs (12 atoms, 294 k-points): from 8 s (1 step) to 19 s (4 steps) on 16 vCPUs (AMD EPYC), summing to 2.0 min.", "Our DFT code, r²SCAN+rVV10 single point with band energies, 3 runs (12 atoms, 72 k-points, bands at 77 k-points): 5 to 7 s each on 16 vCPUs (AMD EPYC), summing to 18 s.", "Together these used 37 vCPU-minutes."]}}